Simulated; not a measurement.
{"material": "amorphous La₀.₈Si₀.₂O₁.₆ on monolayer WS₂", "family": "amorphous insulators on monolayer channels", "design": {"channel": "WS2", "host": "La", "guest": "Si", "share": 0.2, "nitrogen": 0}, "what": "one cell of amorphous La₀.₈Si₀.₂O₁.₆", "formula": "La28O56Si7", "method": "Quenched from the melt with the learned potential PET-MAD, which also gave the vibrations, and relaxed with its cell in r²SCAN (our DFT code). The gap with vibrations is from one snapshot, so its difference from the gap at rest is noisy. A gap is at Γ. It passes over one filled level for every 20 anions, and up to as many empty ones that are spread over fewer than ten atoms. The optical permittivity is from r²SCAN in VASP.", "check_against_measurements": {"summary": "This method failed its check, against 20 barriers for holes by photoemission on MoS₂ and WS₂ of one or more layers. A change of insulator was 1.31 eV off (root mean square), where 0.5 was allowed and predicting no change gives 1.28. The values were 1.0 eV off, and the worst, one each of TiO₂ and ZnO, 2.5 eV. Three changes of channel on silica were 0.95 eV off, against 0.57. Six conduction edges by internal photoemission were from 0.4 eV too low to 1.4 eV too high. These figures are from before hydrogen was tethered to the anions in the melt. The channel's gap, which the barrier for electrons subtracts, is unchecked, as are the density, the permittivity and the bonds.", "properties": {}}, "caveats": ["By our own rule, a cell is partly crystallised if its cations' strongest Bragg peak is over half a perfect crystal's. Glassy ones have 0.15 to 0.4 of it, and some lie between.", "The hybrid's gaps of these glasses can miss those of real films by about 2 eV either way. Silica's is 9.9 eV against a measured 8.9 (Afanas'ev and Stesmans, 2000)."], "quench_ps": 13.8, "partly_crystallised": false, "density_g_cm3": 5.676, "optical_permittivity_zz": 3.839, "gap_ev": {"r2scan": 4.309, "hse06": 5.346, "dielectric_dependent_pbe0": 6.18, "dielectric_dependent_pbe0_with_vibrations": 5.859}, "cations": {"La": {"anions_around": 6.893, "median_bond_angstrom": 2.486}, "Si": {"anions_around": 4.0, "median_bond_angstrom": 1.639}}, "largest_force_left_ev_angstrom": 0.045, "structure_from_learned_potential": {"lattice_angstrom": [[11.41, 0.0, 0.0], [0.0, 11.41, 0.0], [0.0, 0.0, 11.41]], "sites_fractional": [["O", 0.5223, 0.1894, 0.1906], ["La", 0.9358, 0.2426, 0.0097], ["O", 0.575, 0.6606, 0.5802], ["O", 0.8281, 0.639, 0.4353], ["La", 0.4711, 0.4213, 0.2027], ["Si", 0.3988, 0.9426, 0.6596], ["O", 0.0418, 0.6009, 0.7987], ["O", 0.9227, 0.0529, 0.9643], ["La", 0.1616, 0.4867, 0.6768], ["O", 0.0763, 0.3212, 0.1735], ["La", 0.1728, 0.1522, 0.6688], ["La", 0.8752, 0.9665, 0.754], ["O", 0.5245, 0.7457, 0.9562], ["O", 0.1503, 0.1485, 0.4817], ["Si", 0.0452, 0.4559, 0.1429], ["La", 0.0168, 0.7026, 0.3874], ["O", 0.7725, 0.4057, 0.6441], ["La", 0.2244, 0.6883, 0.1645], ["O", 0.7982, 0.7815, 0.6618], ["O", 0.3137, 0.3246, 0.3355], ["O", 0.1426, 0.4987, 0.0397], ["O", 0.6283, 0.4188, 0.3336], ["La", 0.9354, 0.6744, 0.977], ["O", 0.1686, 0.4497, 0.4682], ["O", 0.219, 0.7621, 0.3582], ["La", 0.5177, 0.9985, 0.3262], ["La", 0.5516, 0.4529, 0.6017], ["O", 0.5605, 0.9257, 0.1316], ["O", 0.3874, 0.0764, 0.7146], ["Si", 0.5899, 0.1994, 0.0642], ["O", 0.3974, 0.5138, 0.4364], ["La", 0.383, 0.7153, 0.4917], ["La", 0.7576, 0.9535, 0.0656], ["O", 0.8697, 0.363, 0.3127], ["La", 0.1569, 0.9733, 0.3777], ["O", 0.8597, 0.3421, 0.8463], ["O", 0.5492, 0.1132, 0.9595], ["La", 0.415, 0.2494, 0.8602], ["O", 0.7805, 0.6199, 0.8476], ["O", 0.9956, 0.3256, 0.6468], ["O", 0.5582, 0.2919, 0.7376], ["O", 0.7302, 0.1927, 0.0924], ["Si", 0.8625, 0.309, 0.7051], ["La", 0.3736, 0.6319, 0.8866], ["O", 0.9175, 0.4675, 0.0804], ["O", 0.5478, 0.3259, 0.0115], ["O", 0.103, 0.059, 0.1962], ["O", 0.0562, 0.6766, 0.5772], ["O", 0.2789, 0.441, 0.8527], ["La", 0.2652, 0.1771, 0.1746], ["O", 0.0531, 0.7827, 0.1248], ["La", 0.4315, 0.9386, 0.9646], ["La", 0.623, 0.1176, 0.6379], ["O", 0.7776, 0.7557, 0.1084], ["O", 0.5385, 0.5404, 0.7961], ["O", 0.8984, 0.1375, 0.4008], ["O", 0.9968, 0.834, 0.8699], ["O", 0.3976, 0.5935, 0.1164], ["O", 0.2861, 0.9076, 0.5783], ["La", 0.6276, 0.7512, 0.7779], ["La", 0.1036, 0.9499, 0.0173], ["O", 0.5863, 0.1639, 0.457], ["O", 0.947, 0.902, 0.4043], ["La", 0.8786, 0.5976, 0.6636], ["La", 0.1429, 0.7909, 0.7264], ["La", 0.7173, 0.2314, 0.3211], ["La", 0.6983, 0.7911, 0.4783], ["O", 0.8196, 0.1736, 0.6953], ["La", 0.6835, 0.4533, 0.9111], ["O", 0.7772, 0.9872, 0.5376], ["O", 0.2898, 0.643, 0.6856], ["O", 0.2827, 0.0753, 0.9923], ["La", 0.7844, 0.5274, 0.2569], ["O", 0.6471, 0.5214, 0.1067], ["O", 0.1201, 0.2908, 0.916], ["Si", 0.305, 0.4039, 0.4538], ["O", 0.7473, 0.9896, 0.3103], ["O", 0.2654, 0.7953, 0.9835], ["O", 0.7076, 0.9245, 0.8645], ["O", 0.5263, 0.7845, 0.3516], ["O", 0.0581, 0.5491, 0.2471], ["La", 0.0362, 0.2978, 0.395], ["O", 0.3296, 0.0182, 0.2892], ["La", 0.575, 0.716, 0.147], ["O", 0.3119, 0.3381, 0.0473], ["O", 0.5188, 0.9299, 0.5805], ["Si", 0.848, 0.0058, 0.4136], ["O", 0.4102, 0.8496, 0.768], ["O", 0.3368, 0.3524, 0.5857], ["Si", 0.2079, 0.3894, 0.9657], ["O", 0.0791, 0.9948, 0.7061]]}, "structure_after_r2scan": {"lattice_angstrom": [[11.823, 0.0, -0.205], [0.0, 12.028, -0.344], [-0.205, -0.344, 10.262]], "sites_fractional": [["O", 0.5222, 0.1799, 0.1935], ["La", 0.9272, 0.2403, 0.0434], ["O", 0.5687, 0.6622, 0.6037], ["O", 0.8162, 0.6374, 0.4293], ["La", 0.4762, 0.4362, 0.1998], ["Si", 0.4057, 0.9663, 0.6476], ["O", 0.0353, 0.6086, 0.8199], ["O", 0.9353, 0.0595, 0.9766], ["La", 0.1443, 0.4991, 0.6572], ["O", 0.0789, 0.3458, 0.1967], ["La", 0.1856, 0.131, 0.7501], ["La", 0.8983, 0.9546, 0.7449], ["O", 0.4994, 0.7652, 0.9395], ["O", 0.1394, 0.1367, 0.5277], ["Si", 0.0436, 0.4643, 0.1435], ["La", 0.9916, 0.7384, 0.38], ["O", 0.7626, 0.4313, 0.6545], ["La", 0.2211, 0.6944, 0.168], ["O", 0.8124, 0.782, 0.6695], ["O", 0.3551, 0.3136, 0.3262], ["O", 0.148, 0.4943, 0.0455], ["O", 0.6296, 0.4087, 0.363], ["La", 0.9272, 0.6794, 0.9962], ["O", 0.1852, 0.3988, 0.4613], ["O", 0.2153, 0.766, 0.3782], ["La", 0.4848, 0.9966, 0.3286], ["La", 0.5634, 0.4627, 0.5827], ["O", 0.57, 0.9335, 0.1331], ["O", 0.3917, 0.0948, 0.7076], ["Si", 0.5838, 0.1953, 0.0563], ["O", 0.3841, 0.5166, 0.4228], ["La", 0.38, 0.7205, 0.5079], ["La", 0.7664, 0.9709, 0.0822], ["O", 0.8639, 0.3155, 0.2866], ["La", 0.1713, 0.9819, 0.3873], ["O", 0.8514, 0.2962, 0.8235], ["O", 0.5264, 0.1213, 0.9338], ["La", 0.435, 0.2933, 0.8146], ["O", 0.778, 0.6081, 0.852], ["O", 0.9728, 0.3761, 0.6204], ["O", 0.5981, 0.2905, 0.7282], ["O", 0.7205, 0.1775, 0.083], ["Si", 0.8517, 0.3253, 0.6687], ["La", 0.3849, 0.6141, 0.8834], ["O", 0.9187, 0.4562, 0.0668], ["O", 0.5647, 0.3257, 0.0189], ["O", 0.0981, 0.1135, 0.233], ["O", 0.0526, 0.6672, 0.5711], ["O", 0.2592, 0.4346, 0.8325], ["La", 0.264, 0.1916, 0.1612], ["O", 0.0534, 0.8118, 0.1712], ["La", 0.4085, 0.9507, 0.9696], ["La", 0.6462, 0.1043, 0.68], ["O", 0.7508, 0.7803, 0.0353], ["O", 0.5224, 0.4929, 0.8205], ["O", 0.8424, 0.0703, 0.3101], ["O", 0.9821, 0.8315, 0.8936], ["O", 0.4022, 0.6095, 0.1223], ["O", 0.3506, 0.9495, 0.4994], ["La", 0.6609, 0.7731, 0.816], ["La", 0.0969, 0.9566, 0.0367], ["O", 0.5825, 0.1184, 0.4715], ["O", 0.9813, 0.9355, 0.4554], ["La", 0.8781, 0.5985, 0.6568], ["La", 0.1465, 0.7804, 0.7595], ["La", 0.7022, 0.2172, 0.352], ["La", 0.6846, 0.7903, 0.4882], ["O", 0.8142, 0.2191, 0.5719], ["La", 0.7013, 0.4373, 0.9028], ["O", 0.777, 0.9796, 0.5356], ["O", 0.2844, 0.6416, 0.687], ["O", 0.2527, 0.0738, 0.9626], ["La", 0.7904, 0.4911, 0.2754], ["O", 0.6533, 0.5394, 0.1264], ["O", 0.1236, 0.2832, 0.9302], ["Si", 0.3226, 0.395, 0.4506], ["O", 0.8036, 0.8572, 0.3185], ["O", 0.2423, 0.7948, 0.9781], ["O", 0.7268, 0.9605, 0.8484], ["O", 0.5158, 0.7909, 0.356], ["O", 0.035, 0.5777, 0.2361], ["La", 0.029, 0.2578, 0.4054], ["O", 0.3124, 0.0001, 0.213], ["La", 0.5824, 0.7295, 0.1448], ["O", 0.3228, 0.3494, 0.0416], ["O", 0.5383, 0.9259, 0.6427], ["Si", 0.8529, 0.9683, 0.4048], ["O", 0.3393, 0.8814, 0.736], ["O", 0.3803, 0.3647, 0.5916], ["Si", 0.2083, 0.3876, 0.9628], ["O", 0.0971, 0.9741, 0.7529]]}, "run_times": ["r²SCAN and HSE06 on the channel in our DFT code, 2 runs (3 to 12 atoms): 22 to 28 s each on 16 vCPUs (AMD EPYC, Intel Xeon).", "melt, quench and vibrations of the glass with PET-MAD, 6 runs (91 atoms): 763 to 1,144 s each on 4 vCPUs (Intel Xeon).", "r²SCAN relaxation of the glass in our DFT code, 6 runs (91 atoms): 180 to 575 s each on 16 vCPUs (AMD EPYC, Intel Xeon).", "levels of the glass in our DFT code, once with HSE06 and twice with dielectric-dependent PBE0, 6 runs (91 atoms): 192 to 446 s each on 16 vCPUs (AMD EPYC, Intel Xeon).", "melt and quench of the film with PET-MAD, 16 runs (116 atoms): 871 to 2,004 s each on 4 vCPUs (AMD EPYC, Intel Xeon).", "relaxation of the sheet on the film with PET-MAD and D3, 16 runs (152 atoms): 375 to 626 s each on 4 vCPUs (AMD EPYC).", "r²SCAN+rVV10 relaxation of the stack in our DFT code, 16 runs (152 atoms): 110 to 312 s each on 16 vCPUs (AMD EPYC, Intel Xeon)."]}